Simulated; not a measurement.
{"formula": "Cu2Co(AsO4)2", "space_group": "P-1", "property": "infrared spectrum", "method": {"name": "r²SCAN+U (U = 2.3 eV on Co), from the harmonic vibrations at Γ and the Born charges, with those charges from Berry phases, and with the electronic permittivity in HSE06", "program": "dft", "known_error": "In our tests of r²SCAN on 200 measured infrared and Raman lines of 41 crystals, half of the frequencies were within 1.6% and nine in ten within 7%, soft ones worst, but no intensity was compared with a measurement; none of those tests was on a magnet."}, "notes": ["In our tests HSE06's electronic permittivity was 5% below the measured one in MnO, and 7 to 25% below PBEsol+U's in four oxides.", "By symmetry, the optical modes are 18Ag, seen in Raman spectra alone; and 18Au, seen in infrared spectra alone.", "Only a few kinds of bond are examined in naming a mode's motion, so it may also stretch others.", "The lines are at their harmonic, transverse frequencies. Stability away from Γ wasn't calculated. Intensities are areas, averaged over directions and for a mole of the formula as it's written. A relative one has the largest as 100, and is null where symmetry forbids the line. Only the main shares of the kinetic energy are given.", "The remaining notes are on the crystal's structure and ground state.", "r²SCAN binds monovalent Cu in oxides too weakly against divalent Cu and the metal, by about 0.1 eV for each Cu atom in our test against measurement. So it makes Cu₂O unstable against CuO and Cu, though the real one is stable.", "r²SCAN+U can choose the wrong magnetic order, or give one to a crystal that really has none."], "caution": "The crystal's structure or ground state is in some doubt; see the notes after the results.", "values": {"infrared_active_lines": 18, "strongest_line_cm-1": 702, "its_intensity_km_per_mol": 1566, "total_intensity_km_per_mol": 7157, "highest_polar_longitudinal_frequency_cm-1": 927, "lines": [{"frequency_cm-1": 56, "symmetry": "Au", "relative_intensity": 2, "raman_active": false, "kinetic_energy": "Co 68%, Cu 17%"}, {"frequency_cm-1": 83, "symmetry": "Ag", "relative_intensity": null, "raman_active": true, "kinetic_energy": "Cu 58%, O 31%"}, {"frequency_cm-1": 111, "symmetry": "Ag", "relative_intensity": null, "raman_active": true, "kinetic_energy": "Cu 50%, O 31%, As 19%"}, {"frequency_cm-1": 112, "symmetry": "Au", "relative_intensity": 2, "raman_active": false, "kinetic_energy": "Cu 38%, Co 30%, O 24%"}, {"frequency_cm-1": 144, "symmetry": "Ag", "relative_intensity": null, "raman_active": true, "kinetic_energy": "As 39%, Cu 35%, O 26%", "motion": "shifts AsO₄ groups"}, {"frequency_cm-1": 149, "symmetry": "Au", "relative_intensity": 13, "raman_active": false, "kinetic_energy": "O 55%, Cu 32%"}, {"frequency_cm-1": 158, "symmetry": "Ag", "relative_intensity": null, "raman_active": true, "kinetic_energy": "As 49%, O 33%, Cu 18%", "motion": "shifts AsO₄ groups"}, {"frequency_cm-1": 181, "symmetry": "Ag", "relative_intensity": null, "raman_active": true, "kinetic_energy": "O 73%, Cu 15%", "motion": "turns AsO₄ groups"}, {"frequency_cm-1": 196, "symmetry": "Au", "relative_intensity": 2, "raman_active": false, "kinetic_energy": "Co 46%, Cu 34%"}, {"frequency_cm-1": 207, "symmetry": "Ag", "relative_intensity": null, "raman_active": true, "kinetic_energy": "O 54%, Cu 26%, As 20%"}, {"frequency_cm-1": 234, "symmetry": "Au", "relative_intensity": 18, "raman_active": false, "kinetic_energy": "O 72%, Co 22%"}, {"frequency_cm-1": 244, "symmetry": "Au", "relative_intensity": 2, "raman_active": false, "kinetic_energy": "O 77%"}, {"frequency_cm-1": 245, "symmetry": "Ag", "relative_intensity": null, "raman_active": true, "kinetic_energy": "O 44%, Cu 29%, As 28%"}, {"frequency_cm-1": 271, "symmetry": "Au", "relative_intensity": 12, "raman_active": false, "kinetic_energy": "O 37%, Co 24%, As 22%"}, {"frequency_cm-1": 279, "symmetry": "Au", "relative_intensity": 12, "raman_active": false, "kinetic_energy": "O 75%", "motion": "bends AsO₄ groups"}, {"frequency_cm-1": 302, "symmetry": "Ag", "relative_intensity": null, "raman_active": true, "kinetic_energy": "O 64%, Cu 22%"}, {"frequency_cm-1": 322, "symmetry": "Ag", "relative_intensity": null, "raman_active": true, "kinetic_energy": "O 91%", "motion": "bends AsO₄ groups"}, {"frequency_cm-1": 334, "symmetry": "Au", "relative_intensity": 0, "raman_active": false, "kinetic_energy": "O 36%, Cu 36%, As 26%"}, {"frequency_cm-1": 341, "symmetry": "Au", "relative_intensity": 4, "raman_active": false, "kinetic_energy": "O 38%, Co 28%, As 27%"}, {"frequency_cm-1": 357, "symmetry": "Ag", "relative_intensity": null, "raman_active": true, "kinetic_energy": "O 56%, Cu 26%, As 18%"}, {"frequency_cm-1": 386, "symmetry": "Au", "relative_intensity": 31, "raman_active": false, "kinetic_energy": "O 83%"}, {"frequency_cm-1": 389, "symmetry": "Ag", "relative_intensity": null, "raman_active": true, "kinetic_energy": "O 82%", "motion": "bends AsO₄ groups"}, {"frequency_cm-1": 461, "symmetry": "Au", "relative_intensity": 31, "raman_active": false, "kinetic_energy": "O 76%, As 16%", "motion": "bends AsO₄ groups"}, {"frequency_cm-1": 464, "symmetry": "Ag", "relative_intensity": null, "raman_active": true, "kinetic_energy": "O 85%", "motion": "bends AsO₄ groups"}, {"frequency_cm-1": 493, "symmetry": "Ag", "relative_intensity": null, "raman_active": true, "kinetic_energy": "O 93%", "motion": "bends AsO₄ groups"}, {"frequency_cm-1": 493, "symmetry": "Au", "relative_intensity": 36, "raman_active": false, "kinetic_energy": "O 87%", "motion": "bends AsO₄ groups"}, {"frequency_cm-1": 541, "symmetry": "Ag", "relative_intensity": null, "raman_active": true, "kinetic_energy": "O 91%", "motion": "bends AsO₄ groups"}, {"frequency_cm-1": 565, "symmetry": "Au", "relative_intensity": 40, "raman_active": false, "kinetic_energy": "O 87%", "motion": "bends AsO₄ groups"}, {"frequency_cm-1": 702, "symmetry": "Au", "relative_intensity": 100, "raman_active": false, "kinetic_energy": "O 86%", "motion": "stretches As–O antisymmetrically"}, {"frequency_cm-1": 744, "symmetry": "Ag", "relative_intensity": null, "raman_active": true, "kinetic_energy": "O 86%", "motion": "stretches As–O antisymmetrically"}, {"frequency_cm-1": 782, "symmetry": "Ag", "relative_intensity": null, "raman_active": true, "kinetic_energy": "O 90%", "motion": "stretches As–O"}, {"frequency_cm-1": 794, "symmetry": "Au", "relative_intensity": 33, "raman_active": false, "kinetic_energy": "O 93%", "motion": "stretches As–O"}, {"frequency_cm-1": 809, "symmetry": "Ag", "relative_intensity": null, "raman_active": true, "kinetic_energy": "O 86%", "motion": "stretches As–O"}, {"frequency_cm-1": 810, "symmetry": "Au", "relative_intensity": 53, "raman_active": false, "kinetic_energy": "O 85%", "motion": "stretches As–O antisymmetrically"}, {"frequency_cm-1": 856, "symmetry": "Au", "relative_intensity": 65, "raman_active": false, "kinetic_energy": "O 84%, As 16%", "motion": "stretches As–O antisymmetrically"}, {"frequency_cm-1": 858, "symmetry": "Ag", "relative_intensity": null, "raman_active": true, "kinetic_energy": "O 86%", "motion": "stretches As–O"}]}, "structure": {"cell": {"a": 5.092, "b": 5.475, "c": 6.331, "alpha": 71.43, "beta": 85.58, "gamma": 67.75}, "sites": [["Cu", "2i", 0.2697, 0.2049, 0.3281], ["Co", "1a", 0, 0, 0], ["As", "2i", 0.3589, 0.3554, 0.7798], ["O", "2i", 0.1377, 0.6747, 0.6427], ["O", "2i", 0.2232, 0.2166, 0.0252], ["O", "2i", 0.3194, 0.6452, 0.1757], ["O", "2i", 0.3681, 0.1272, 0.64]], "relaxed_in": "r²SCAN+U (U = 2.3 eV on Co)", "starting_structure": "a calculated one from the Open Quantum Materials Database"}, "ground_state": {"method": "r²SCAN+U", "program": "dft", "energy_above_hull_meV_per_atom": 32, "magnetic_order": "antiferromagnetic"}, "notes_on_the_results": {"notes": ["The Born charges, as means over directions and each element's atoms, are 2.20 for Cu, 2.29 for Co, 3.78 for As and −1.78 for O. A line's dipole needn't follow from the mean Born charges, since their principal values run from 1.64 to 2.57 for Cu, from 1.44 to 3.02 for Co and from −2.85 to −1.08 for O.", "The remaining notes are on the crystal's structure and ground state.", "The crystal has moments on Cu, which has no U, and in our tests on such compounds the gap in r²SCAN+U was typically a third of HSE06's."]}, "run_times": {"this_property": ["r²SCAN+U finite-difference Γ-point phonons with their ground state (26 atoms, 96 k-points, spin-polarised): 60 min on 16 vCPUs (Intel Xeon).", "r²SCAN+U single point with Berry-phase polarisation, 40 runs (26 atoms, 168 k-points, spin-polarised): 65 s to 5.6 min each on 16 vCPUs, summing to 2.0 h.", "HSE06 single point (26 atoms, 30 k-points, spin-polarised): 18 min on 16 vCPUs (AMD EPYC).", "HSE06 DFPT permittivity and Born charges with their ground state (26 atoms, 30 k-points, further k-points of its own for the field's response, spin-polarised): 13 min on 32 vCPUs (Intel Xeon).", "Together these used 60 vCPU-hours."]}}